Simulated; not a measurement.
{"film": "amorphous InGaZnO₄ of low density (5.24 g/cm³)", "defect": "an oxygen vacancy", "method": "Plane-wave PAW DFT in VASP 6.6.1, with the potentials In_d, Ga_d_GW, Zn, O and H, at 450 eV, in a periodic amorphous cell of about 72 metal atoms, made self-consistent at the one k-point (¼, ¼, ¼). Each run begins with a rough one in PBEsol, which in a charged cell gives a BRMIX warning, as it starts from neutral atoms. Every run is a single point at a structure that r²SCAN relaxed in our DFT code, in a cell that a learned potential had quenched. A defect's structure is a minimum from a search about one site. It needn't be the lowest there, nor its charge the stable one. The cell has one defect for about 100 O, and a uniform background cancels any charge. Its O are matched to the perfect film's by the least movement, which also names any vacant site, and a distance from the defect is from the nearest of that site and its H. The O K edge is the absorption of X-rays by one O's 1s electron, in the dipole approximation, as the mean of three polarisations. The cell is made self-consistent, without spin, with a whole 1s electron or half of one taken from that O and from the cell, in the meta-GGA r²SCAN or LAK. With that density held, the empty levels are found at four special k-points. A line's energy is its level, plus the cost in total energy of the whole hole in the same functional, plus one constant for each method, which puts crystalline ZnO's highest peak at 537.6 eV, the median of seven published spectra, which span 1.1 eV. Lines are Gaussians, 1 eV wide at half height, and there are no vibrations or excitations of a second electron. Everything is for 528 to 548 eV. The edge is where the cross-section first reaches 0.25 Mb, the mean energy is weighted by it, and a peak is a maximum that stands out by 3% of the highest. An initial-state shift is the depth of r²SCAN's 1s level with no hole, less the mean in the perfect cell. For that, the levels of the half of the atoms that lie furthest from the defect are aligned with the perfect cell's. The O is the hydroxyl's, or at a vacancy the one within 4 Å whose level the vacancy changes most, up or down. It's compared with the O at the same site of the perfect film. A film's spectrum would be the mean over all its O. In, Ga and Zn count as bonded to O within 2.65, 2.35 and 2.5 Å, and to H within 2.45, 2.2 and 2.25, and H to O within 1.3.", "film's_making": "The film is modelled by 8 cubic, periodic and stoichiometric cells of 168 atoms, with no surface and no hydrogen of their own. A learned potential cooled each from a melt, at 10 K/ps from 1,900 to 700 K, in a swollen box that it then released, which left it less dense, with wider voids. r²SCAN relaxed the cells to zero pressure, though a cube keeps a shear stress of about 1 GPa, and aged them: it put a vacancy (neutral, and +2) or a proton at each O, or a hydride beside each metal atom, relaxed, undid that and relaxed again, and kept any form that was over 0.04 eV lower with no O–O or metal–metal bond. A wider search can still find lower ones. A sputtered or ALD film isn't made so, and its structure may differ.", "known_errors": "At three sites in r²SCAN with a whole hole, a 3×3×3 mesh in place of the four k-points changed the cross-section by 1% on average, and moved the edge and peaks by at most 0.1 eV, though a faint peak can come or go. No larger cell was tried, and no second code has repeated a spectrum.", "lab_check": "Six measured peaks of crystalline β-Ga₂O₃, In₂O₃ and Mg(OH)₂ were compared with our nearest ones. On the scale that we had fixed beforehand, from the highest peaks of ZnO and MgO, r²SCAN's with a whole hole were 1.0 eV off on average, or 30% of the peaks' spacing, which misses our bar of 15%. That matched different peaks of MgO, so after seeing the spectra we set the scale here on ZnO alone. On it the miss is 0.5 eV (15%) with a whole hole in either functional, which is no fresh test. Half a hole does as well on the oxides, but gives no separate first peak in the hydroxide. The heights weren't checked, and we found no measured spectrum of a film like these or of a defect.", "series": "O K edges: oxygen vacancies in amorphous InGaZnO₄ of low density (5.24 g/cm³)", "cell": {"name": "cell 6, site 159", "atoms_with_no_defect": "In24 Ga24 Zn24 O96", "side_Å": 13.49, "film's_density_g/cm³": 5.24}, "charge": "0", "metals_about_the_vacant_site_in_the_perfect_film": "In2Ga", "atoms_within_4_Å_of_the_defect_or_described_below,_by_their_numbers_in_this_cell,_xyz_in_Å": "the vacant site: 0.00 0.00 0.00; In 19: 2.09 0.24 1.07; O 115: 1.97 1.13 -0.90; In 9: 1.10 -0.48 -2.14; O 79: 2.15 -1.60 0.03; O 154: -2.36 -1.43 -0.97; O 152: 1.02 -0.25 2.78; O 119: -0.31 0.76 -2.98; O 124: 0.29 -2.37 -1.98; O 76: -2.09 -1.02 2.07; O 129: -0.55 -2.97 0.77; Ga 44: 0.90 -2.98 -0.36; O 149: 1.72 2.33 1.65; Ga 46: -2.36 -2.35 0.65; In 5: 1.34 3.20 -0.36; O 159: -0.67 3.52 -0.92; Zn 60: -1.60 -2.23 -2.53; In 22: -1.02 -0.29 3.80", "O": "atom 115", "is": "the most changed O within 4 Å", "neighbours_(and_how_many_O_each_metal_has)": "Ga at 2.05 Å (5 O), In at 2.16 Å (5 O), In at 2.21 Å (4 O), In at 2.23 Å (5 O)", "from_the_defect_Å": 2.44, "in_the_perfect_film": "Ga at 1.89 Å (5 O), In at 2.16 Å (5 O), In at 2.26 Å (5 O), In at 2.26 Å (6 O)", "moved_from_there_Å": 0.28, "initial-state_shift_in_r²SCAN_eV": 0.77, "of_which_the_change_from_the_perfect_film_eV": 0.66, "absorption_in_the_perfect_film": {"cross-section_in_Mb_at_every_0.5_eV_from_528_eV": {"r²SCAN, whole hole": "0.00 0.00 0.00 0.00 0.00 0.01 0.02 0.07 0.21 0.45 0.65 0.77 0.91 1.04 0.93 0.77 0.82 0.93 1.00 0.95 0.79 0.64 0.55 0.51 0.50 0.49 0.48 0.50 0.49 0.45 0.43 0.40 0.36 0.33 0.31 0.28 0.26 0.24 0.23 0.23 0.26", "r²SCAN, half a hole": "0.00 0.00 0.00 0.00 0.00 0.02 0.06 0.14 0.28 0.46 0.60 0.66 0.78 0.94 0.93 0.91 0.97 1.04 1.14 1.17 1.04 0.87 0.74 0.68 0.67 0.65 0.64 0.63 0.62 0.60 0.54 0.48 0.43 0.40 0.37 0.34 0.30 0.27 0.27 0.27 0.29", "LAK, whole hole": "0.00 0.00 0.00 0.00 0.00 0.01 0.03 0.08 0.22 0.44 0.61 0.71 0.88 1.06 0.96 0.80 0.81 0.88 0.96 0.90 0.74 0.60 0.51 0.47 0.47 0.47 0.48 0.49 0.48 0.46 0.44 0.41 0.36 0.33 0.30 0.27 0.25 0.23 0.22 0.23 0.25"}, "peaks_in_eV_(and_Mb)": {"r²SCAN, whole hole": "534.5 (1.04), 537.0 (1.00)", "r²SCAN, half a hole": "534.7 (0.95), 537.3 (1.17)", "LAK, whole hole": "534.6 (1.07), 537.1 (0.96)"}, "edge_eV": {"r²SCAN, whole hole": 532.08, "r²SCAN, half a hole": 531.91, "LAK, whole hole": 532.07}, "mean_energy_eV": {"r²SCAN, whole hole": 538.34, "r²SCAN, half a hole": 538.62, "LAK, whole hole": 538.33}}, "absorption_with_the_defect": {"cross-section_in_Mb_at_every_0.5_eV_from_528_eV": {"r²SCAN, whole hole": "0.00 0.00 0.00 0.00 0.00 0.01 0.04 0.11 0.33 0.72 0.99 1.13 1.12 0.93 0.67 0.56 0.67 0.82 0.89 0.82 0.66 0.59 0.58 0.54 0.47 0.41 0.39 0.42 0.47 0.47 0.41 0.36 0.34 0.33 0.33 0.33 0.35 0.37 0.34 0.31 0.33", "r²SCAN, half a hole": "0.00 0.00 0.00 0.00 0.00 0.02 0.07 0.20 0.44 0.70 0.92 1.07 1.06 1.01 0.84 0.76 0.86 0.96 1.04 0.98 0.87 0.83 0.78 0.68 0.56 0.51 0.51 0.55 0.59 0.58 0.50 0.44 0.41 0.39 0.38 0.39 0.41 0.40 0.36 0.37 0.39", "LAK, whole hole": "0.00 0.00 0.00 0.00 0.00 0.01 0.06 0.15 0.37 0.72 0.96 1.07 1.02 0.87 0.65 0.58 0.70 0.81 0.86 0.78 0.63 0.57 0.55 0.51 0.43 0.38 0.38 0.41 0.45 0.46 0.41 0.37 0.34 0.33 0.33 0.33 0.36 0.35 0.31 0.30 0.33"}, "peaks_in_eV_(and_Mb)": {"r²SCAN, whole hole": "533.7 (1.15), 537.0 (0.89), 542.2 (0.48), 546.4 (0.37)", "r²SCAN, half a hole": "533.6 (1.08), 537.0 (1.04), 542.1 (0.60), 546.0 (0.41)", "LAK, whole hole": "533.6 (1.07), 537.0 (0.86), 542.2 (0.46)"}, "edge_eV": {"r²SCAN, whole hole": 531.87, "r²SCAN, half a hole": 531.63, "LAK, whole hole": 531.78}, "mean_energy_eV": {"r²SCAN, whole hole": 538.27, "r²SCAN, half a hole": 538.43, "LAK, whole hole": 538.25}}, "change_from_the_perfect_film_eV": {"edge": {"r²SCAN, whole hole": -0.22, "r²SCAN, half a hole": -0.28, "LAK, whole hole": -0.29}, "mean energy": {"r²SCAN, whole hole": -0.07, "r²SCAN, half a hole": -0.19, "LAK, whole hole": -0.08}}, "run_times": ["r²SCAN ground state, with core levels and field gradients, in VASP, 2 runs (167 to 168 atoms): 671 to 827 s each on 16 vCPUs (AMD EPYC).", "r²SCAN single point with a core hole, and its absorption at that density, in VASP, 2 runs (167 to 168 atoms): 2,263 to 2,750 s each on 16 vCPUs (Intel Xeon).", "r²SCAN single point with half a core hole, and its absorption at that density, in VASP, 2 runs (167 to 168 atoms): 1,974 to 2,183 s each on 16 vCPUs (Intel Xeon).", "LAK single point with a core hole, and its absorption at that density, in VASP, 2 runs (167 to 168 atoms): 2,338 to 9,643 s each on 16 vCPUs (AMD EPYC, Intel Xeon).", "LAK ground state, with core levels and field gradients, in VASP, 2 runs (167 to 168 atoms): 783 to 798 s each on 16 vCPUs (AMD EPYC)."]}